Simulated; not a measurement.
{"formula": "Li2YbGeO2S2", "space_group": "C2", "property": "relaxed structure and formation energy", "method": {"name": "r²SCAN", "program": "our DFT code", "known_error": "On compounds other than oxides and halides in our tests, it missed measured formation enthalpies by 0.06 eV per atom and volumes by 1.6% on average. Its competing phases and elements may have used any of our builds. Put on one zero, their energies agreed within 0.13 meV per atom in nine of ten, but about one magnetic run in fifty ended in another state."}, "notes": ["A learned potential took the relaxation's first steps, and DFT finished it. No distortion of lower symmetry was looked for, except any that an order of spins or orbitals brings, so the crystal may be unstable against one.", "The values with spin–orbit coupling rest on a further run, with no atom moved. All the others leave it out. In our tests on six compounds, our DFT code and VASP differed by 0.01 eV per atom on average in the coupling's effect on the formation energy.", "The hull is built from a list of measured and predicted phases of these elements, in the same method. Most of those were relaxed by a learned potential and then loosely by DFT, which in a few left the potential's cell as it was.", "Our list of phases has no other structure of this formula, so none was compared.", "r²SCAN binds trivalent Yb too weakly, by about 0.6 eV for each Yb atom beyond its usual error, and divalent YbCl₂ by 0.4, in our tests against measurement.", "Its two gaps alone don't show whether spin–orbit coupling has inverted the bands.", "With spin–orbit coupling a gap in r²SCAN is usually too narrow, unless the bands are inverted, so it needn't be nearer the real one than the gap without."], "caution": "Some of these results are doubtful; see the notes after them.", "structure": {"cell": {"a": 9.262, "b": 5.567, "c": 5.669, "beta": 121.02}, "sites": [["Li", "4c", 0.2457, 0, 0.669], ["Yb", "2a", 0, 0.0643, 0], ["Ge", "2b", 0, 0.4458, 0.5], ["O", "4c", 0.1263, 0.2648, 0.4194], ["S", "4c", 0.148, 0.6872, 0.8578]], "relaxed_in": "r²SCAN", "before_relaxation": {"source": "a calculated one from the Open Quantum Materials Database", "space_group": "C2", "cell": {"a": 9.187, "b": 5.61, "c": 5.66, "beta": 122.51}, "sites": [["Li", "4c", 0.2476, 0, 0.6761], ["Yb", "2a", 0, 0.068, 0], ["Ge", "2b", 0, 0.4446, 0.5], ["O", "4c", 0.1269, 0.2642, 0.4177], ["S", "4c", 0.1496, 0.6894, 0.8616]]}}, "values": {"formation_energy_eV_per_atom": -1.854, "energy_above_hull_meV_per_atom": 117, "cohesive_energy_eV_per_atom": 4.44, "band_gap_eV": 0.46, "gap_is_direct": true, "least_direct_gap_eV": 0.46, "density_g_per_cm3": 4.72, "volume_Å3_per_atom": 15.65, "magnetic_order": "none", "formation_energy_with_spin_orbit_eV_per_atom": -1.843, "band_gap_with_spin_orbit_eV": 0.12, "least_direct_gap_with_spin_orbit_eV": 0.12, "dimensions_of_bonding": 3, "is_polar": true, "nearest_neighbours_Å": {"Ge–O": 1.77, "Li–O": 1.95, "Ge–S": 2.22, "Yb–O": 2.32}, "neighbours": {"Li": "2 O at 1.95 and 2.00 Å (120° apart) and 2 S at 2.45 and 2.55 Å [LiO₂S₂, with angles of 82 to 131°]", "Yb": "2 O at 2.32 Å (123° apart) and 4 S (2 at 2.84 and 2 at 3.01 Å) [distorted YbO₂S₄ trigonal prism]", "Ge": "2 O at 1.77 Å (111° apart) and 2 S at 2.22 Å [GeO₂S₂ tetrahedron, angles 106 to 114°]", "O": "1 Ge at 1.77 Å, 2 Li at 1.95 and 2.00 Å and 1 Yb at 2.32 Å", "S": "1 Ge at 2.22 Å, 2 Li at 2.45 and 2.55 Å and 2 Yb at 2.84 and 3.01 Å"}, "shortest_distances_of_other_pairs_Å": {"Li–Ge": 2.98, "Li–Yb": 3.22, "Li–Li": 3.4, "Yb–Ge": 3.54}, "lowest_mixture_of_other_formulas": [{"formula": "Li2GeO3", "space_group": "C2/c", "share_of_atoms": 0.445, "formation_energy_eV_per_atom": -2.133, "structure_is_by_analogy": true}, {"formula": "LiYb3S4", "space_group": "C2/m", "share_of_atoms": 0.312, "formation_energy_eV_per_atom": -2.281, "structure_is_by_analogy": true}, {"formula": "Li2GeS3", "space_group": "Cmc2_1", "share_of_atoms": 0.188, "formation_energy_eV_per_atom": -1.029, "structure_is_by_analogy": true}, {"formula": "Yb2Ge2O7", "space_group": "Fd-3m", "share_of_atoms": 0.043, "formation_energy_eV_per_atom": -2.673, "structure_is_from": "the Materials Project"}, {"formula": "Ge", "share_of_atoms": 0.012}], "energy_above_that_mixture_meV_per_atom": 117}, "notes_on_the_results": {"notes": ["With a gap as narrow as this crystal's, r²SCAN can put the wrong valley lowest, as it does in Ge.", "Through its 2 O and 2 S, Li shares edges with 2 Yb, and corners with 4 Li (Li–O/S–Li 119 to 136°), 2 Yb and 4 Ge. Through its 2 O and 4 S, Yb shares edges with 4 Li, and corners with 4 Li, 4 Yb (Yb–S–Yb 135°) and 6 Ge. Through its 2 O and 2 S, Ge shares corners with 8 Li and 6 Yb.", "The formation energy is relative to bcc Li, fcc Yb, diamond Ge, O₂ molecules and orthorhombic S₈.", "The Li₂GeO₃ in the mixture lies 5 meV per atom below a measured form, which is in space group Cmc2_1 (COD 8103600).", "No moments survive from a start with parallel spins.", "The band gap is direct, at Γ. The valence bands are as high at the zone-boundary point k = (1, 0, −0.5), to within 0.01 eV. r²SCAN puts ytterbium's filled 4f states too high, so the real gap may be much wider than r²SCAN's. Here k is in the reciprocal axes of the conventional cell."]}, "run_times": {"relaxation_and_ground_state": ["The learned potential PET-MAD, first guess at the structure, which DFT may not use (8 atoms): 10 s on 4 vCPUs (AMD EPYC).", "Our DFT code, r²SCAN single point, 4 runs (8 atoms): from 9 s (100 k-points) to 28 s (384 k-points) on 4 vCPUs (Intel Xeon), summing to 70 s.", "Our DFT code, r²SCAN relaxation (8 atoms, 144 k-points, 7 steps): 15 s on 16 vCPUs (Intel Xeon).", "Our DFT code, r²SCAN single point with band energies (8 atoms, 180 k-points, bands at 272 k-points): 15 s on 16 vCPUs (Intel Xeon).", "Our DFT code, r²SCAN single point with band energies (8 atoms, 180 k-points, bands at 41 k-points): 16 s on 4 vCPUs (Intel Xeon).", "Our DFT code, r²SCAN+SOC single point with band energies, 2 runs (8 atoms, 100 k-points): 10 s (bands at 9 k-points) and 15 s (with a search for the band edges over many further k-points) on 16 vCPUs (Intel Xeon).", "Together these used 21 vCPU-minutes."]}}